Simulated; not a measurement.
{"formula": "Zr2NbB6", "space_group": "P6/mmm", "property": "orbital make-up of the electronic states", "method": {"name": "r²SCAN, with Löwdin's projections of the states", "program": "our DFT code", "known_error": "In our tests on 61 crystals, our DFT code and VASP agreed within 0.05 eV on a centre and 1 point on a share nine times in ten, but another choice of orbitals often changes a share by 10 to 60% of itself, and typically moves a centre by 0.1 eV, or by 0.3 for an early metal's d and 0.7 for a metal's p."}, "notes": ["Our DFT code projects the states on free atoms' orbitals, made orthogonal by Löwdin's method, and our own script averages over energy, so counts and shares are approximate.", "A shell's centre is the mean energy of the middle 80% of its filled states, over all its element's atoms, and its marks are the means around their 10% and 90% points. Its count includes its share of the bonds, so a formally empty shell has one too.", "Energies are from the Fermi level, and states are counted down to −17 eV. A shell may have gaps between its marks, so its centre is a mean and needn't be a level. Weight in a distant band can pull a mark far out, and the centre too.", "Densities of states are of both spins, and are converged to about 5%, except beside narrow peaks and in dips. Those at the Fermi level are averaged over about 0.1 eV, so beside a steep edge they take in its tail.", "The rest of the states lies in shells that aren't named, such as most elements' outer s, or in no orbital, as between the atoms. Most metals' empty p shells aren't projected on, so their neighbours' counts and shares take in part of that weight."], "structure": {"cell": {"a": 3.144, "c": 10.414}, "sites": [["Zr", "2e", 0, 0, 0.3282], ["Nb", "1a", 0, 0, 0], ["B", "2d", "1/3", "2/3", 0.5], ["B", "4h", "1/3", "2/3", 0.1589]], "relaxed_in": "r²SCAN", "starting_structure": "a calculated one, made by putting other elements into a structure from the Materials Project or the Crystallography Open Database and relaxing it with the learned potential PET-OMat"}, "values": {"filled_shells": {"Zr 4d": {"electrons_per_atom": 3.0, "centre_eV": -3.99, "lower_mark_eV": -9.4, "upper_mark_eV": -1.3}, "Nb 4d": {"electrons_per_atom": 4.1, "centre_eV": -4.49, "lower_mark_eV": -9.7, "upper_mark_eV": -1.1}, "B 2p": {"electrons_per_atom": 2.5, "centre_eV": -5.42, "lower_mark_eV": -9.9, "upper_mark_eV": -2.8}}, "states_at_the_fermi_level_per_eV_per_atom": 0.2, "mean_states_per_eV_per_atom_in_ranges_from_the_fermi_level": {"−1.5 to 0 eV": 0.12, "−0.3 to 0 eV": 0.19, "0 to 0.3 eV": 0.23, "0 to 1.5 eV": 0.32}, "shares_at_the_fermi_level_percent": {"Zr 4d": 37, "Nb 4d": 35, "B 2p": 25, "the rest": 3}, "states_at_the_fermi_level_per_eV_per_atom_of_its_element": {"Zr 4d": 0.34, "Nb 4d": 0.65, "B 2p": 0.076}}, "ground_state": {"method": "r²SCAN", "program": "our DFT code", "energy_above_hull_meV_per_atom": 2, "magnetic_order": "none"}, "notes_on_the_results": {"notes": ["Within 1.5 eV of the Fermi level the density of states, per eV and atom and averaged over about 0.1 eV, is highest (0.42) at +1.05 eV. Within 1.5 eV of the Fermi level it is lowest (0.061) at −1.05 eV."]}, "run_times": {"this_property": ["Our DFT code, r²SCAN single point with density of states (9 atoms, 676 k-points, 4,032-point k-mesh for the density of states): 7 s on 16 vCPUs (AMD EPYC)."]}}